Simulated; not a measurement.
{"property": "capture of carriers at a defect's level", "host": "α-quartz SiO₂", "formula": "SiO2", "space_group": "P3_221", "defect": "Sn on a site of Si next to a vacancy of O", "symbol": "Sn_Si–v_O", "level": "(-1/-2)", "series": ["Capture at the levels of Sn_Si–v_O in α-quartz SiO₂", "Capture at the (-1/-2) level of Sn_Si in α-quartz SiO₂, alone and with a neighbouring defect", "Capture at the (-1/-2) level of v_O in α-quartz SiO₂, alone and with a neighbouring defect"], "method": "Every value is calculated by DFT, and not measured, in our plane-wave PAW DFT code. Each is under its method's name: the screened hybrid HSE06; DD-r²SCAN, which is r²SCAN with a share of 1/ε∞ = 0.417 of unscreened exact exchange; the middle-range hybrid HISS; or plain r²SCAN, whose gap is too narrow. The cell has 144 sites, on r²SCAN's lattice, with one mean-value k-point and smooth cutoffs centred on 510 eV (HSE06 and HISS) and 540 eV (DD-r²SCAN and r²SCAN). Each charge's start came from a search of many sites, shapes and spins in r²SCAN and HSE06, on an earlier build. HSE06 relaxed those starts. To find two states that a downhill path joins, one charge's structure is then given the other charge and relaxed. Each method relaxed both states at those spins, and followed each along the line through the minima, with closed shells kept unpolarised. Lower electronic states were searched for at both minima's structures, and not at the other points. The points take a looser SCF tolerance than the default, which moved a test's energy by under 0.2 meV. Where the carrier leaves its orbital on the defect, the difference of the two curves is extended as a straight line. Levels have Kumagai and Oba's correction (Phys. Rev. B 89, 195205), and count from that method's own band edges. The ions beyond the cell are added, as a second vibration that a point charge displaces, to the relaxation energies, Huang–Rhys factors, light, barriers and cross-sections. Cross-sections follow Alkauskas, Yan and Van de Walle (Phys. Rev. B 90, 075202), on each method's anharmonic curves. All take HSE06's electron–phonon coupling with the bands within 26 meV of the edge, uncorrected for the cell's charge, and a point charge's Sommerfeld factor at HSE06's harmonic mean mass. That analysis is by our own code. There is no spin–orbit coupling, dispersion term, vibrational entropy or narrowing of the gap by vibrations.", "lab_check": {"result": "This kind missed most of the marks that were set before it was compared with measurements. Only its levels passed. The figures are HSE06's, mostly for Si, Ge and GaN, and no gate oxide or silicon nitride was checked.", "levels": "Passed in HSE06 and DD-r²SCAN, and missed in the other two. 55 of 57 were found, and missed by 0.13 eV on average (10% of the gap), and by up to 0.67. DD-r²SCAN's missed by 0.13, HISS's by 0.18 and r²SCAN's by 0.28. Differences within a host missed by 0.14 eV, which is 90% of their mean size, though those over 0.2 eV had the right sign in 93% of pairs. The only three in oxides (Ga₂O₃ and ZnO) were all about 0.4 eV too shallow (34 to 71% of their depth). HSE06's gaps of GaN and AlN are 8% too narrow, and the other hybrids' 5 to 16% too wide. Oxides' gaps may be further off.", "relaxation_energies": "Missed. 20 were too large by 0.17 eV on average (53% of the measured mean), as an offset and not a factor, and the other hybrids' were larger still. In GaN about 0.07 eV of that comes from how the measured ones are defined. Changes within a host were good to 28%, and those over 0.1 eV had the right sign in 96% of pairs. Ten phonon energies were 37% too low, largely as they leave out the ions beyond the cell.", "light": "Missed. All 16 energies were too low, by 0.45 eV on average (17%; DD-r²SCAN's missed by 12% and HISS's by 11%) and by up to 1.3 in ZnO, though changes over 0.2 eV within a host all had the right sign. Ten widths in GaN were within 11% on average, but their order was unreliable.", "cross_sections": "Missed badly. 30 of 44 got a value. The 16 that release under three times their relaxation energy were off by a median factor of 10, and by up to 10⁵. The other 14 were off by a median factor of about 6,000, and by up to 10¹⁰ or more, nearly all too low, as were all 7 at attractive centres.", "barriers": "Missed. The cross-sections' own had a value for only 11, which missed by 0.02 eV on average, or as much as their size. Of the 16 classical barriers on the curves, 8 were under 0.1 eV, and the rest were 0.12 to 2.3 eV. So a high barrier or a small cross-section here doesn't show that the real capture is slow."}, "known_error": "A random sample, of 69 levels of 25 defects, was repeated in HSE06 in a cell about twice as large, at one k-point. In gaps over 2 eV the levels moved by 0.3% of the gap on average, the relaxation energies by 1.5% of their mean and the barriers by 5% of theirs. In narrower gaps those were 1.3%, 7% and 27%, the last mostly in a few cases. Cross-sections typically moved under twofold, but at worst by over 10⁵ (in Ge). By the later, fuller set of those repeats, about one in nine distances between the minima, and one in seven Huang–Rhys factors, moved by 10% or more. Searching 26 crossings in all coordinates changed their barriers by about 20% of their mean, and lowered 5 by over 0.1 eV. In a small cell, VASP's HSE06 repeated 172 sums of the two relaxation energies to 0.3% of their mean in the wider gaps, and to 0.5% in the narrower. In one more it ended in another electronic state, and was 55% higher. A barrier that rests on an extended curve is rough. Searching 61 defects again, with three times the random moves, found a lower state at 7 of their 183 stable charges (4%).", "definitions": "Q is the mass-weighted distance along the straight line from the higher charge's minimum (x = 0) to the lower's (x = 1). A charge's relaxation energy is its energy at the other's structure above its own minimum. Its phonon energy is from the cell's curvature along Q about that minimum, and its Huang–Rhys factor counts the phonons in its relaxation. A barrier on the curves is the least classical energy at which the two states meet, with the carrier at its band's edge. Tunnelling or a crossing off the line can make a real activation energy far lower, and a repulsive centre's field adds to it. Marcus's is (released − λ)²/4λ, for the mean relaxation energy λ, where the two are within twofold. A capture is inverted if it releases more than the final charge's relaxation energy. Light's energies are vertical ones, between the level and that band's edge. They're given where they lie in the gap and both charges keep the carrier on the defect, and don't show that it glows. A width is at half height, for a Gaussian. It takes one vibration along the line for all those in the cell, and so is narrower than they would give wherever soft and stiff ones both take part. A cross-section is for direct capture by many phonons alone, into one final structure, and is the coefficient over √(3kT/m), with the density-of-states mass. It leaves out capture through excited or hydrogen-like states, other vibrations, Auger capture and light, so a real one can be far larger. The carrier is taken to be in its band, though many oxides trap holes by themselves. A host's atom between the sites, with an empty site beside it, has sometimes just swung aside by about 1 Å, with its bonds whole. A small v is a vacancy.", "notes_with_values_in_HSE06_unless_they_name_another_method": ["Some of these results are doubtful; see the notes after them."], "band_gap_eV": {"HSE06": 7.82, "DD-r²SCAN": 10.58, "HISS": 8.97, "r²SCAN": 6.61}, "level_above_valence_band_eV": {"HSE06": 7.09, "DD-r²SCAN": 9.08, "HISS": 7.97, "r²SCAN": 6.22}, "distance_between_the_minima_u½Å": {"HSE06": 4.03, "DD-r²SCAN": 4.32, "HISS": 4.16, "r²SCAN": 3.93}, "longest_move_of_an_atom_Å": {"HSE06": 0.39, "DD-r²SCAN": 0.44, "HISS": 0.42, "r²SCAN": 0.38}, "part_of_each_relaxation_energy_from_ions_beyond_the_cell_eV": 0.33, "states": [{"charge": -1, "net_spin_μB": 1, "structure_in_HSE06": "One Sn lies 0.65 Å from a 4-fold site of Si, with 3 O at 2.03 to 2.04 Å. A 2-fold site of O is empty, 1.08 Å from the Sn.", "relaxation_energy_eV": {"HSE06": 1.29, "DD-r²SCAN": 1.37, "HISS": 1.36, "r²SCAN": 1.24}, "phonon_energy_meV": {"HSE06": 22, "DD-r²SCAN": 21, "HISS": 22, "r²SCAN": 22}, "Huang_Rhys_factor": {"HSE06": 47.0, "DD-r²SCAN": 52.0, "HISS": 50.0, "r²SCAN": 45.0}}, {"charge": -2, "net_spin_μB": 0, "structure_in_HSE06": "One Sn lies 0.78 Å from a 4-fold site of Si, with 3 O at 2.10 to 2.19 Å. A 2-fold site of O is empty, 1.12 Å from the Sn.", "relaxation_energy_eV": {"HSE06": 1.33, "DD-r²SCAN": 1.44, "HISS": 1.43, "r²SCAN": 1.25}, "phonon_energy_meV": {"HSE06": 24, "DD-r²SCAN": 24, "HISS": 24, "r²SCAN": 24}, "Huang_Rhys_factor": {"HSE06": 45.0, "DD-r²SCAN": 49.0, "HISS": 48.0, "r²SCAN": 41.0}}], "electron_capture": {"reaction": "Sn_Si–v_O(-1) + e⁻ → Sn_Si–v_O(-2)", "centre": "repulsive", "energy_released_eV": {"HSE06": 0.74, "DD-r²SCAN": 1.5, "HISS": 1.0, "r²SCAN": 0.38}, "barrier_on_the_curves_eV": {"HSE06": 0.07, "DD-r²SCAN": 0.0, "HISS": 0.03}, "Marcus's_barrier_eV": {"HSE06": 0.06, "DD-r²SCAN": 0.0, "HISS": 0.03, "r²SCAN": 0.15}, "emitted_light_eV": {"DD-r²SCAN": 0.06}, "absorbed_light_that_frees_the_carrier_eV": {"HSE06": 2.03, "DD-r²SCAN": 2.87, "HISS": 2.36, "r²SCAN": 1.63}, "doubts_on_the_cross_section": "A point charge overstates the repulsion of so heavy or weakly screened a carrier.", "direct_multiphonon_cross_section_at_300_K_cm²": {"HSE06": 9.5e-21, "DD-r²SCAN": 1.2e-19, "HISS": 3.6e-20, "r²SCAN": 3.3e-22}, "its_range_among_the_hybrids_in_decades": 1.1, "in_HSE06": {"coupling_eV_per_u½Å": 0.012, "coupling_taken_at": "Sn_Si–v_O(-2)", "Sommerfeld_factor_at_300_K": 3.5e-05, "coefficient_at_300_K_cm³_per_s": 1.6e-13, "cross_section_cm²": {"150 K": 2.2e-22, "450 K": 5.5e-20}, "its_activation_energy_near_300_K_eV": 0.12}}, "hole_capture": {"reaction": "Sn_Si–v_O(-2) + h⁺ → Sn_Si–v_O(-1)", "centre": "attractive", "energy_released_eV": {"HSE06": 7.09, "DD-r²SCAN": 9.08, "HISS": 7.97, "r²SCAN": 6.22}, "barrier_on_the_curves_eV": {"HSE06": "over 2.5", "DD-r²SCAN": "over 2.5", "HISS": "over 2.5", "r²SCAN": "over 2.5"}, "Marcus's_barrier_eV": {"HSE06": "over 2.5", "DD-r²SCAN": "over 2.5", "HISS": "over 2.5", "r²SCAN": "over 2.5"}, "emitted_light_eV": {"HSE06": 5.79, "DD-r²SCAN": 7.71, "HISS": 6.61, "r²SCAN": 4.98}, "its_width_at_0_K_eV": {"HSE06": 0.58, "DD-r²SCAN": 0.59, "HISS": 0.59, "r²SCAN": 0.58}, "absorbed_light_that_frees_the_carrier_eV": {"DD-r²SCAN": 10.52}, "doubts_on_the_cross_section": "In HSE06 the capture releases over three times its relaxation energy, where one vibration gives far too little, and other routes usually take over. An attractive centre often captures much faster through its hydrogen-like states.", "direct_multiphonon_cross_section_at_300_K_cm²": {"HSE06": "under 1e-24", "DD-r²SCAN": "under 1e-24", "HISS": "under 1e-24", "r²SCAN": "under 1e-24"}, "in_HSE06": {"coupling_eV_per_u½Å": 0.023, "coupling_taken_at": "Sn_Si–v_O(-1)", "Sommerfeld_factor_at_300_K": 130.0}}, "agreement_between_methods": {"the_level_lies": {"in the gap's upper half": "HSE06, DD-r²SCAN, HISS and r²SCAN"}, "the_lower_barrier_on_the_curves_is": {"the electron's": "HSE06, DD-r²SCAN, HISS and r²SCAN"}, "the_electron's_capture_is": {"not inverted": "HSE06, HISS and r²SCAN", "inverted": "DD-r²SCAN"}, "the_hole's_capture_is": {"inverted": "HSE06, DD-r²SCAN, HISS and r²SCAN"}, "range_of_λ_among_the_hybrids_as_percent_of_its_mean": 7}, "atoms_in_HSE06": {"orbital_that_takes_the_carrier": "By Löwdin's projections at x = 0.5 and one k-point, which can make like atoms differ, it has 44% on Sn1 (mostly p), 28% on Si1 (mostly s) and 9% on O3 (mostly p), and 1% on the half of the atoms that is furthest from the defect.", "bonds_and_near_distances_that_change_most_Å_from_-1_to_-2": ["Sn1–O3 2.041 → 2.192", "Si1–Sn1 2.701 → 2.790", "O1–Sn1 2.027 → 2.102", "O2–Sn1 2.035 → 2.108", "Si1–O4 1.643 → 1.707", "Si1–O5 1.638 → 1.698", "O6–Si1 1.632 → 1.678"], "shortest_distances_between_a_vacancy's_neighbours_Å": ["Si–Sn 2.70 → 2.79 (3.06 in the perfect crystal)"], "columns": "atom | place at x = 0, in Å from the defect's middle | move to x = 1, in Å | moments at x = 0 and 1, in μB | Bader charges likewise", "nearest_atoms": ["Sn1 | 0.29 -0.38 0.25 | 0.15 0.11 0.05 | 0.39 0.00 | 1.58 1.33", "Si1 | -1.35 0.88 -1.49 | -0.10 -0.07 0.05 | 0.27 0.00 | 2.37 1.96", "O1 | -0.73 -1.42 1.66 | 0.03 0.02 -0.01 | 0.03 0.00 | -1.54 -1.56", "O2 | 0.26 -2.00 -0.97 | 0.01 0.07 -0.01 | 0.00 0.00 | -1.55 -1.56", "O3 | 2.15 -1.00 0.81 | 0.14 -0.36 -0.07 | 0.09 0.00 | -1.55 -1.59", "O4 | -0.34 1.60 -2.57 | -0.05 -0.02 0.04 | 0.02 0.00 | -1.69 -1.69", "O5 | -2.23 2.07 -0.78 | -0.12 0.08 -0.11 | 0.02 0.00 | -1.68 -1.69", "O6 | -2.41 -0.02 -2.34 | -0.11 0.09 -0.15 | 0.06 0.00 | -1.68 -1.69"]}, "curves_in_HSE06": {"columns": "x | Q in u½Å | the cell's energy in eV above its own minimum, of Sn_Si–v_O(-1) | of Sn_Si–v_O(-2). Brackets mark a point that the curve leaves out, as one charge's electrons are changing their state there or before it, and a dash one that wasn't obtained.", "points": ["-1.82 | -7.33 | 2.584 | –", "-1.30 | -5.22 | 1.377 | (3.461)", "-0.83 | -3.32 | 0.585 | (2.606)", "-0.39 | -1.56 | 0.133 | 1.756", "0.00 | 0.00 | 0.000 | 1.000", "0.25 | 1.01 | 0.059 | 0.584", "0.50 | 2.01 | 0.236 | 0.267", "0.75 | 3.02 | 0.536 | 0.068", "1.00 | 4.03 | 0.958 | 0.000", "1.36 | 5.47 | 1.780 | 0.146", "1.73 | 6.96 | 2.877 | 0.604", "2.10 | 8.47 | 4.260 | 1.402", "2.50 | 10.06 | 5.990 | 2.602"]}, "host_crystal": {"primitive_cell_Å": ["4.9192 0.0000 0.0000", "-2.4596 4.2602 0.0000", "0.0000 0.0000 5.4160"], "supercell_matrix": [[-2, 1, 0], [-2, -3, 0], [2, 1, 2]], "nearest_image_Å": 13, "means_over_directions_in_r²SCAN": {"optical_permittivity": 2.4, "static_permittivity": 4.5, "mean_longitudinal_optical_phonon_meV": 124}, "masses_of_one_band_and_valley_in_HSE06": {"electron": {"density_of_states": 0.49, "harmonic_mean": 0.49}, "hole": {"density_of_states": 4.2, "harmonic_mean": 3.0}}}, "notes_on_the_results": {"notes_with_values_in_HSE06_unless_they_name_another_method": ["The search for starts, in HSE06 or r²SCAN, met a state well under its own lowest Sn_Si–v_O(-2), at this charge or another, in which the host had rearranged further or another defect had formed. That state wasn't taken as a start.", "A level that involves a strongly relaxed state can depend on the cell. "]}, "run_times": ["HSE06 relaxation and search for lower electronic states in our DFT code, 3 runs (143 atoms): 20 to 25 s each on one H200.", "HSE06 in our DFT code: both charges' relaxations, the points of both curves, and the searches for lower electronic states (143 atoms): 123 s on one H200.", "HSE06 relaxation of the perfect supercell, and band edges in the primitive cell, in our DFT code (144 atoms): 15 s on one H200.", "HSE06 electron–phonon couplings with the band edges in our DFT code (143 atoms): 105 s on one H200.", "DD-r²SCAN in our DFT code: both charges' relaxations, the points of both curves, and the searches for lower electronic states (143 atoms): 194 s on one H200.", "DD-r²SCAN relaxation of the perfect supercell, and band edges in the primitive cell, in our DFT code (144 atoms): 14 s on one H200.", "HISS in our DFT code: both charges' relaxations, the points of both curves, and the searches for lower electronic states (143 atoms): 175 s on one H200.", "HISS relaxation of the perfect supercell, and band edges in the primitive cell, in our DFT code (144 atoms): 24 s on one H200.", "r²SCAN in our DFT code: both charges' relaxations, the points of both curves, and the searches for lower electronic states (143 atoms): 338 s on 32 vCPUs (AMD EPYC).", "r²SCAN relaxation of the perfect supercell, and band edges in the primitive cell, in our DFT code (144 atoms): 10 s on 32 vCPUs (AMD EPYC)."]}